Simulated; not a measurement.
{"formula": "La4YMg3", "space_group": "P4/mmm", "property": "Bader charges", "method": {"name": "r²SCAN, with Bader's analysis of the density", "program": "our DFT code", "known_error": "In our tests on over 100 crystals, our DFT code's and VASP's mean charges of an element differed by 0.01 e in the median, and by about 0.3 e at most, in perchlorates, where our DFT code's match a calculation with all the electrons."}, "notes": ["Sites are numbered by element in the order of the structure's list, and are given only where an element's atoms differ by 0.05 e or more.", "A Bader charge is not an oxidation state: in a salt it's usually smaller, and in an alloy it also counts how the atoms share the space.", "Our own script averages the atoms' charges, and gives any maximum of the density on a bond between two like atoms of a non-metal or metalloid to those atoms.", "Electrons between the atoms, as in an electride, count as an atom's unless the density has a maximum there.", "The remaining notes are on the crystal's structure and ground state.", "r²SCAN can give a metal moments that are too large, or that the real one lacks, and can choose the wrong order."], "structure": {"cell": {"a": 3.938, "c": 16.907}, "sites": [["La", "2g", 0, 0, 0.1425], ["La", "2g", 0, 0, 0.3812], ["Y", "1c", 0.5, 0.5, 0], ["Mg", "1d", 0.5, 0.5, 0.5], ["Mg", "2h", 0.5, 0.5, 0.2614]], "relaxed_in": "r²SCAN", "starting_structure": "a calculated one from the Alexandria database"}, "values": {"mean_charges_e": {"La": 0.5, "Y": -0.16, "Mg": -0.61}, "charges_of_unlike_sites_e": {"La1": 0.37, "La2": 0.63}, "mean_basin_volumes_Å3": {"La": 34.0, "Y": 37.2, "Mg": 29.7}}, "ground_state": {"method": "r²SCAN", "program": "our DFT code", "energy_above_hull_meV_per_atom": 22, "magnetic_order": "antiferromagnetic"}, "run_times": {"this_property": ["Our DFT code, r²SCAN single point with Bader charges (16 atoms, 162 k-points, spin-polarised): 51 s on 16 vCPUs (AMD EPYC)."]}}